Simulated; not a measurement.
{"title": "SiCl₂ leaving (*Ge)₂(*GeCl)SiCl, with its neighbour's Cl, on Si(100)-(2×1), with one Cl on each dimer atom", "sort": "elimination of a divalent product", "process": "chemical etching, by neutral molecules or atoms in a vacuum, with no ions, light or solvent", "equation": "(*Ge)₂(*GeCl)SiCl → the surface without it + SiCl₂(g)", "notation": "A star marks an atom that is bound to the rest of the solid, a dot a dangling bond, and (g) one molecule or atom in the gas.", "surface": "Si(100)-(2×1), with one Cl on each dimer atom. Ge took the place of three of the Si atoms that bind the reacting atom to the solid.", "series": [{"series": "A surface atom takes its neighbour's end group and leaves with two (the surface: Si(100)-(2×1), with one Cl on each dimer atom; the site: 1; the atom's end groups: Cl; the atom's bonds to the solid: 3; the group that moves: Cl)", "what_changes": "the atom's replaced neighbours", "here": "3 Ge"}, {"series": "A surface atom takes its neighbour's end group and leaves with two (the surface: Si(100)-(2×1), with one X on each dimer atom; the site: 1; the atom's end groups: X; the atom's bonds to the solid: 3; the atom's replaced neighbours: 3 Ge; the group that moves: X)", "what_changes": "the halogen X", "here": "Cl"}], "method": {"slab": "The slab was cut from the bulk crystal, with 7 atomic layers and an H-capped back. The lowest 2 layers and their H are held. For this record DFT relaxed all but the 32 held atoms of the slab's 80 (Ge₃Si₅₃H₁₆Cl₈), in a periodic cell of 10.87 by 10.87 Å at 90° (1.18 nm²) that is 27.5 Å high.", "dft": "Plane-wave PAW DFT, with a cutoff of 510 eV (around which the plane waves fade out), a 2×2 mesh of k-points shifted from Γ by 0.5 and 0.5 of a step, Gaussian smearing of 0.01 eV and a dipole correction. Each gas is one molecule in a box, at the same cutoff. Structures were converged on r²SCAN+rVV10's own forces, to 0.03 eV/Å unless a doubt says otherwise, by our optimiser, in which a learned potential only chooses the next point. Each energy is then a single point with a search for lower electronic states, magnetic ones included. The values in HSE06-D3(BJ), rev-vdW-DF2 and RPBE are such single points on r²SCAN+rVV10's structures, and not those methods' own minima or saddles. RPBE has no dispersion term, so can put a state that dispersion binds, as it does a large adsorbed molecule, far too high.", "search": "Paths were searched with the potential PET-MAD (PET-MAD-S 1.6, learned from r²SCAN without spin), with D3(BJ) added. From 3 choices of reacting atoms it relaxed 110 poses with the bonds half made, tried to climb from 7 of them to saddles, and drove the bonds from 10 other starts, and found 10 paths, repeats included. The choices were of these sorts: directly; with the two other neighbours drawn together; with the giver drawn towards the vacancy. 5 of the lowest paths were then tried in DFT. The record gives the lowest, preferring those without side reactions. Each saddle has a negative curvature in DFT, and was followed down on both sides. A lower path, or another reaction altogether, may exist. Beside those counts, a second search from 26 new starts, with another learned potential, offered DFT no further path. The lowest product was also sought by a second search, from new starts.", "zero_point_terms": "They are harmonic, from the vibrations of 14 atoms at and around the reacting bonds, with all the others held."}, "known_errors": ["Against seven measured activation energies of eliminations from silanes, halodisilanes and germanes in the gas, r²SCAN+rVV10 with zero-point terms was off by 0.18 eV on average (8%), and missed our mark on the changes between like reactions (0.28 eV off, or about 100% of their mean size). On those molecules ωB97M-V (7%) and CCSD(T) (5%) met our marks. Taking SiF₂, SiCl₂, GeCl₂ or GeBr₂ out of a whole dimer on a perfect (100) terrace needed about twice the energy that their measured desorption temperatures imply (2.1 eV or 93% more, for an assumed prefactor of 10¹⁴ per second), which missed our mark, so a real face probably loses them by another route.", "In a random 44 steps with a whole barrier, a harder search from another seed moved that by a mean 0.04 eV (3%), and lowered no highest saddle by over 0.05 eV, but in two it found only a barrier 0.3 or 0.5 eV (5 or 48%) higher. Of eight with a partial or stray path, it lowered one by 1.05 eV (75% of those barriers' mean). Of 11 with no barrier, it gave a saddle in one. ", "Energies are electronic ones, extrapolated to no smearing, with no zero-point, thermal or entropy terms and no spin–orbit coupling. They hold for this slab and coverage, and the slab's size wasn't varied for this case."], "doubts": ["This takes an atom from a perfect terrace, and leaves its neighbour stranded beside the vacancy. On a real face that neighbour can move away, and atoms at steps and defects can leave first, which weren't calculated."], "reacting_bonds": {"mechanism_searched": "The reacting Si atom takes Cl from a neighbour to which it's bonded, and parts from all three of its neighbours.", "site_and_mechanism": "with the giver drawn towards the vacancy", "bonds_to_form": ["Si49–Cl76"], "bonds_to_break": ["Ge52–Cl76", "Si49–Ge41", "Si49–Ge48", "Si49–Ge52"], "pairs_that_the_search_drew_together": ["Ge52–Ge41", "Ge52–Ge48"]}, "outcome": "One saddle was found on the path. The step's largest rise is from the surface before the step to the products apart.", "values": [{"quantity": "barrier", "definition": "The energy of the saddle less that of the surface before the step.", "eV": {"r²SCAN+rVV10": 3.84, "HSE06-D3(BJ)": 3.86, "rev-vdW-DF2": 3.09, "RPBE": 3.42}, "agreement": "The slab's 3 methods with dispersion span 0.77 eV, or 20% of r²SCAN+rVV10's value.", "zero_point_term_to_add_eV": {"r²SCAN+rVV10": -0.08}}, {"quantity": "reverse barrier", "definition": "The energy of the saddle less that of the path's end.", "eV": {"r²SCAN+rVV10": 0.09, "HSE06-D3(BJ)": 0.11, "rev-vdW-DF2": 0.12, "RPBE": 0.4}, "agreement": "The slab's 3 methods with dispersion span 0.03 eV.", "zero_point_term_to_add_eV": {"r²SCAN+rVV10": 0.0}}, {"quantity": "largest rise", "definition": "Each method's own largest rise from one state to a later one, between the reactants and the products, among the states that it calculated. In r²SCAN+rVV10 it's from the surface before the step to the products apart.", "eV": {"r²SCAN+rVV10": 4.34, "HSE06-D3(BJ)": 4.53, "rev-vdW-DF2": 3.5, "RPBE": 3.42}, "agreement": "The slab's 3 methods with dispersion span 1.03 eV, or 24% of r²SCAN+rVV10's value.", "zero_point_term_to_add_eV": {"r²SCAN+rVV10": -0.11}}, {"quantity": "reaction energy", "definition": "The energy of the products apart less that of the surface before the step. It's negative where the step releases energy. The surface after is the lowest of 3 relaxed forms.", "eV": {"r²SCAN+rVV10": 4.34, "HSE06-D3(BJ)": 4.53, "rev-vdW-DF2": 3.5, "RPBE": 2.61}, "agreement": "The slab's 3 methods with dispersion agree on the sign, and span 1.03 eV, or 24% of r²SCAN+rVV10's value. RPBE, without dispersion, has the same sign as r²SCAN+rVV10.", "zero_point_term_to_add_eV": {"r²SCAN+rVV10": -0.11}}, {"quantity": "reaction energy before anything leaves", "definition": "The energy of the path's end less that of the surface before the step.", "eV": {"r²SCAN+rVV10": 3.75, "HSE06-D3(BJ)": 3.75, "rev-vdW-DF2": 2.96, "RPBE": 3.02}, "agreement": "The slab's 3 methods with dispersion agree on the sign, and span 0.79 eV, or 21% of r²SCAN+rVV10's value. RPBE, without dispersion, has the same sign as r²SCAN+rVV10.", "zero_point_term_to_add_eV": {"r²SCAN+rVV10": -0.08}}, {"quantity": "desorption energy of what leaves", "definition": "The energy of the products apart less that of the path's end. It includes the surface's relaxation afterwards, and no barrier to it was searched for.", "eV": {"r²SCAN+rVV10": 0.59, "HSE06-D3(BJ)": 0.78, "rev-vdW-DF2": 0.53, "RPBE": -0.41}, "agreement": "The slab's 3 methods with dispersion agree on the sign, and span 0.25 eV, or 42% of r²SCAN+rVV10's value. RPBE, without dispersion, has the opposite sign to r²SCAN+rVV10.", "zero_point_term_to_add_eV": {"r²SCAN+rVV10": -0.03}}], "rate_constants": {"about": "log₁₀ of rates in s⁻¹ over one saddle at one site, by harmonic transition-state theory. Each takes its method's energies, and r²SCAN+rVV10's quantum vibrations of the atoms that the zero-point terms cover, with those under 50 cm⁻¹ raised to that. The spread is that of the methods with dispersion. It isn't the whole error, since tunnelling, other paths, anharmonic motion and the other atoms' entropy are left out. None is given where a barrier is too low for the theory, or from a molecule that the method binds by under 3kT. They haven't been checked against measurements, and aren't rates of growth or etching.", "tables": [{"of": "From the surface before the step over the saddle. The products lie above this saddle, so the whole step can be far slower.", "rates": [{"celsius": 25, "log10_per_second": {"r²SCAN+rVV10": -49.9, "HSE06-D3(BJ)": -50.3, "rev-vdW-DF2": -37.2, "RPBE": -42.8}, "spread_in_decades": 13.1}, {"celsius": 250, "log10_per_second": {"r²SCAN+rVV10": -22.2, "HSE06-D3(BJ)": -22.4, "rev-vdW-DF2": -14.9, "RPBE": -18.1}, "spread_in_decades": 7.5}, {"celsius": 600, "log10_per_second": {"r²SCAN+rVV10": -7.4, "HSE06-D3(BJ)": -7.5, "rev-vdW-DF2": -3.0, "RPBE": -5.0}, "spread_in_decades": 4.5}]}, {"of": "Backwards from the path's end over the saddle.", "rates": [{"celsius": 25, "log10_per_second": {"r²SCAN+rVV10": 10.3, "HSE06-D3(BJ)": 10.0, "rev-vdW-DF2": 9.8, "RPBE": null}, "spread_in_decades": 0.5}, {"celsius": 250, "log10_per_second": {"r²SCAN+rVV10": 11.0, "HSE06-D3(BJ)": 10.8, "rev-vdW-DF2": 10.7, "RPBE": null}, "spread_in_decades": 0.3}, {"celsius": 600, "log10_per_second": {"r²SCAN+rVV10": 11.3, "HSE06-D3(BJ)": 11.2, "rev-vdW-DF2": 11.2, "RPBE": null}, "spread_in_decades": 0.1}]}]}, "notes": ["A separate search over sites and conformers found no product of this equation alone that lies more than 0.05 eV below this path's.", "HSE06-D3(BJ)'s values are less sure, since the program warned of the saddle (dispersion reference change)."], "states": {"about": "All of these are r²SCAN+rVV10's, unless a key names another method. An atom's number is its place in the cell, and a bonded neighbour is any atom within about 1.3 times the sum of the covalent radii, which at a saddle can be a mere contact. Energies count from the surface before the step, with any arriving gas far away. An imaginary wavenumber is from DFT's curvature along a direction that the optimiser's model gave, so its size is a lower limit. Bader's charges are left out where their basins were doubtful, and on a slab with covalent bonds between like atoms, where their signs can mislead. Löwdin's are on another scale, and are too positive by the electrons that their orbitals miss, as their mean shows. A slab's gap and edges are those of the whole thin slab at its k-points, surface states and underside included, so they aren't the material's own. Those points omit Γ, so they can overstate even the slab's gap, and serve only to compare states. Where a molecule has no bound empty level, its LUMO is a state of its box. The dipole is the whole cell's, and is positive where its positive end is on top.", "in_order": [{"state": "the surface before the step", "is": "a minimum", "energy_eV": 0.0, "lengths_Å": {"Si49–Cl76": 3.78, "Ge52–Cl76": 2.16, "Si49–Ge41": 2.38, "Si49–Ge48": 2.38, "Si49–Ge52": 2.45, "Ge52–Ge41": 3.82, "Ge52–Ge48": 3.82}, "bonded_neighbours_Å": {"Ge41": "Si49 2.38, Si50 2.39, Si37 2.40, Si34 2.40", "Ge48": "Si49 2.38, Si56 2.39, Si36 2.40, Si33 2.40", "Si49": "Cl73 2.05, Ge48 2.38, Ge41 2.38, Ge52 2.45", "Ge52": "Cl76 2.16, Si43 2.40, Si44 2.40, Si49 2.45", "Cl76": "Ge52 2.16"}, "loewdin_charges_e": {"Ge41": -0.12, "Ge48": -0.12, "Si49": 0.45, "Ge52": 0.25, "Cl76": -0.22, "mean of all atoms": 0.04}, "gap_eV": {"r²SCAN+rVV10": 1.51, "HSE06-D3(BJ)": 1.95}, "band_edges_from_the_vacuum_eV": {"r²SCAN+rVV10": {"highest_filled": -6.22, "lowest_empty": -4.71}, "HSE06-D3(BJ)": {"highest_filled": -6.55, "lowest_empty": -4.6}}, "dipole_e_Å": -0.7}, {"state": "the path's start", "is": "a minimum", "energy_eV": 0.0, "lengths_Å": {"Si49–Cl76": 3.78, "Ge52–Cl76": 2.17, "Si49–Ge41": 2.38, "Si49–Ge48": 2.38, "Si49–Ge52": 2.45, "Ge52–Ge41": 3.82, "Ge52–Ge48": 3.82}}, {"state": "the saddle", "is": "a saddle", "energy_eV": 3.84, "lengths_Å": {"Si49–Cl76": 2.07, "Ge52–Cl76": 4.71, "Si49–Ge41": 2.89, "Si49–Ge48": 3.87, "Si49–Ge52": 4.59, "Ge52–Ge41": 3.58, "Ge52–Ge48": 3.63}, "angles_deg": {"Ge52–Cl76–Si49": 74, "Ge41–Si49–Cl76": 117, "Ge48–Si49–Cl76": 121, "Ge52–Si49–Cl76": 80}, "imaginary_wavenumber_per_cm": 32, "bonded_neighbours_Å": {"Ge41": "Si34 2.43, Si37 2.45, Si50 2.48, Si49 2.89", "Ge48": "Si36 2.39, Si33 2.42, Si56 2.46", "Si49": "Cl76 2.07, Cl73 2.11, Ge41 2.89", "Ge52": "Si43 2.46, Si44 2.46", "Cl76": "Si49 2.07"}, "loewdin_charges_e": {"Ge41": -0.14, "Ge48": 0.01, "Si49": 0.55, "Ge52": 0.09, "Cl76": -0.17, "mean of all atoms": 0.04}, "gap_eV": {"r²SCAN+rVV10": 0.54, "HSE06-D3(BJ)": 0.83}, "dipole_e_Å": -0.56}, {"state": "the path's end", "is": "a minimum", "energy_eV": 3.75, "lengths_Å": {"Si49–Cl76": 2.09, "Ge52–Cl76": 6.39, "Si49–Ge41": 3.55, "Si49–Ge48": 4.52, "Si49–Ge52": 5.02, "Ge52–Ge41": 3.52, "Ge52–Ge48": 3.51}, "bonded_neighbours_Å": {"Ge41": "Si37 2.42, Si34 2.43, Si50 2.49", "Ge48": "Si36 2.41, Si33 2.43, Si56 2.49", "Si49": "Cl76 2.09, Cl73 2.10", "Ge52": "Si44 2.46, Si43 2.46", "Cl76": "Si49 2.09"}, "loewdin_charges_e": {"Ge41": -0.07, "Ge48": -0.04, "Si49": 0.51, "Ge52": 0.12, "Cl76": -0.21, "mean of all atoms": 0.04}, "gap_eV": {"r²SCAN+rVV10": 0.7, "HSE06-D3(BJ)": 1.02}, "dipole_e_Å": -0.68}, {"state": "the surface after the step", "is": "a minimum", "lengths_Å": {"Ge52–Ge41": 3.54, "Ge52–Ge48": 3.54}, "bonded_neighbours_Å": {"Ge41": "Si37 2.40, Si34 2.43, Si50 2.49", "Ge48": "Si36 2.40, Si33 2.43, Si56 2.49", "Ge52": "Si43 2.46, Si44 2.46"}, "loewdin_charges_e": {"Ge41": -0.06, "Ge48": -0.06, "Ge52": 0.11, "mean of all atoms": 0.04}, "gap_eV": {"r²SCAN+rVV10": 0.71, "HSE06-D3(BJ)": 1.05}, "band_edges_from_the_vacuum_eV": {"r²SCAN+rVV10": {"highest_filled": -6.06, "lowest_empty": -5.35}, "HSE06-D3(BJ)": {"highest_filled": -6.3, "lowest_empty": -5.25}}, "dipole_e_Å": -0.57}, {"state": "the leaving gas", "is": "a molecule of SiCl₂", "lengths_Å": {"Si49–Cl76": 2.08}, "bonded_neighbours_Å": {"Si49": "Cl73 2.08, Cl76 2.08", "Cl76": "Si49 2.08"}, "loewdin_charges_e": {"Si49": 0.6, "Cl76": -0.2, "mean of all atoms": 0.06}, "homo_lumo_gap_eV": {"r²SCAN+rVV10": 3.3, "HSE06-D3(BJ)": 4.12}}]}, "structures": {"about": "Positions in Å of the reacting groups and the atoms that hold them, with the vacuum along +z. The minima and saddles are r²SCAN+rVV10's. The slab is periodic in its plane, so two bonded atoms may be printed a cell apart.", "the path's start": "Si33 -0.02 5.45 12.46; Si34 2.70 8.17 12.46; Si36 2.73 2.71 12.25; Si37 5.45 5.43 12.25; Ge41 4.14 6.75 13.76; Si43 4.00 1.39 13.72; Si44 6.77 4.16 13.72; Ge48 1.40 4.01 13.76; Si49 3.20 4.95 15.01; Si50 5.98 7.66 14.98; Ge52 4.94 3.21 14.96; Si56 0.49 2.17 14.98; Cl73 2.73 5.43 16.95; Cl76 5.49 2.66 16.98", "the saddle": "Si33 -0.01 5.50 12.49; Si34 2.68 8.14 12.48; Si36 2.79 2.71 12.23; Si37 5.37 5.41 12.32; Ge41 3.89 6.57 13.89; Si43 4.10 1.46 13.73; Si44 6.68 4.07 13.76; Ge48 1.53 4.10 13.72; Si49 2.20 6.99 16.20; Si50 5.89 7.59 14.93; Ge52 4.78 3.34 15.15; Si56 0.59 2.19 14.97; Cl73 0.63 5.57 16.27; Cl76 3.03 6.61 18.05", "the path's end": "Si33 0.02 5.49 12.47; Si34 2.67 8.15 12.48; Si36 2.77 2.75 12.26; Si37 5.39 5.38 12.27; Ge41 3.89 6.51 13.79; Si43 4.09 1.47 13.73; Si44 6.69 4.05 13.73; Ge48 1.66 4.26 13.78; Si49 2.42 7.44 16.89; Si50 5.86 7.51 14.94; Ge52 4.78 3.38 15.12; Si56 0.62 2.32 14.96; Cl73 1.98 5.41 17.23; Cl76 2.62 8.09 18.86"}, "run_times": ["r²SCAN+rVV10 relaxation, with the learned potential PET-MAD choosing the steps, 7 runs (77 to 80 atoms): 31 to 409 s each on 16 vCPUs (AMD EPYC, Intel Xeon).", "r²SCAN+rVV10 single point, with a search for lower electronic states, 11 runs (77 to 80 atoms): 72 to 265 s each on 16 vCPUs (AMD EPYC, Intel Xeon).", "search for the step's paths with the learned potential PET-MAD and D3(BJ) (80 atoms): 1,636 s on 16 vCPUs (Intel Xeon).", "starts for a second search with the learned potential PET-MAD and D3(BJ) (80 atoms): 241 s on 8 vCPUs (AMD EPYC).", "searches for saddles and their ends with a learned potential, and not DFT (80 atoms): 105 s on one shared H100.", "r²SCAN+rVV10 search for saddles and their ends in the DFT code, with the learned potential PET-MAD choosing the steps (80 atoms): 5,874 s on 16 vCPUs (AMD EPYC).", "search for the lowest product with the learned potential PET-MAD and D3(BJ) (80 atoms): 114 s on 16 vCPUs (AMD EPYC).", "first guesses at the step's saddles with the learned potential PET-MAD and D3(BJ) (80 atoms): 197 s on 16 vCPUs (Intel Xeon).", "relaxations with a learned potential, and not DFT (77 atoms): 6 s on one shared H100.", "checks of the proposed structures with the learned potential PET-MAD and D3(BJ) (80 atoms): 27 s on 8 vCPUs (AMD EPYC).", "r²SCAN+rVV10 relaxation of a molecule in the DFT code, with the learned potential PET-MAD choosing the steps (3 atoms): 12 s on 8 vCPUs (AMD EPYC).", "r²SCAN+rVV10 single point of a molecule in the DFT code, with a search for lower electronic states (3 atoms): 38 s on 8 vCPUs (AMD EPYC).", "rev-vdW-DF2 single point of a molecule in the DFT code, with a search for lower electronic states (3 atoms): 12 s on 8 vCPUs (AMD EPYC).", "RPBE single point of a molecule in the DFT code, with a search for lower electronic states (3 atoms): 7 s on 8 vCPUs (AMD EPYC).", "HSE06-D3(BJ) single point of a molecule in the DFT code, with a search for lower electronic states (3 atoms): 12 s on 8 vCPUs (AMD EPYC).", "rev-vdW-DF2 single point, with a search for lower electronic states (80 atoms): 88 s on 16 vCPUs (AMD EPYC).", "RPBE single point, with a search for lower electronic states (80 atoms): 61 s on 16 vCPUs (AMD EPYC).", "HSE06-D3(BJ) single point, with a search for lower electronic states (80 atoms): 13 s on one H200.", "rev-vdW-DF2 single points on 3 structures in the DFT code, with a search for lower electronic states (80 atoms): 200 s on 16 vCPUs (AMD EPYC).", "RPBE single points on 3 structures in the DFT code, with a search for lower electronic states (80 atoms): 182 s on 16 vCPUs (AMD EPYC).", "HSE06-D3(BJ) single points on 3 structures in the DFT code, with a search for lower electronic states (80 atoms): 43 s on one H200.", "r²SCAN+rVV10 force constants by finite differences in the DFT code, 4 runs (77 to 80 atoms): 480 to 651 s each on 16 vCPUs (AMD EPYC).", "r²SCAN+rVV10 force constants by finite differences in the DFT code (3 atoms): 55 s on 8 vCPUs (AMD EPYC)."]}